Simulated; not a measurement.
{"formula": "KLiSiP2", "space_group": "C2/m", "property": "effective masses", "method": {"name": "r²SCAN without spin–orbit coupling or phonons, as the bare bands' conductivity masses, averaged over each edge's carriers at 300 K", "program": "The DFT code and BoltzTraP2 26.3.1", "known_error": "In our tests against HSE06 with spin–orbit coupling, r²SCAN's mean masses were 8% off for the electrons of 12 semiconductors and 13% off for the holes of nine, which were mostly too light."}, "notes": ["A carrier's mass is the harmonic mean over directions.", "The distance to the next band is the least at one k-point, among the states within 0.1 eV of the edge.", "Values are capped at 50 mₑ. A heavier mass is only rough, and the interpolation's noise can make it far too light.", "Coordinates of k are in the reciprocal axes of the conventional cell."], "structure": {"cell": {"a": 12.873, "b": 3.761, "c": 9.256, "beta": 99.44}, "sites": [["K", "4i", 0.1476, 0, 0.1562], ["Li", "4i", 0.1925, 0, 0.5697], ["Si", "4i", 0.4435, 0, 0.3441], ["P", "4i", 0.1127, 0, 0.7961], ["P", "4i", 0.385, 0, 0.5635]], "relaxed_in": "r²SCAN", "starting_structure": "a calculated one from the Alexandria database"}, "values": {"electron_mass_mₑ": 0.32, "electron_masses_by_direction_mₑ": {"along b": 0.12, "at 8° from the normal to the ab plane": 1.4, "at 8° from a": 5.7}, "electron_density_of_states_mass_mₑ": 1.0, "effective_density_of_conduction_states_at_300_K_per_cm3": 2.6e+19, "conduction_bottom_at": "Γ", "distance_to_the_next_conduction_band_eV": 0.51, "hole_mass_mₑ": 0.7, "hole_masses_by_direction_mₑ": {"along b": 0.29, "along a": 1.1, "normal to the ab plane": "over 50"}, "hole_density_of_states_mass_mₑ": 1.9, "effective_density_of_valence_states_at_300_K_per_cm3": 6.4e+19, "valence_top_at": "zone-boundary point k = (1, 0, −0.5)", "distance_to_the_next_valence_band_eV": 0.51}, "ground_state": {"method": "r²SCAN", "program": "dft", "energy_above_hull_meV_per_atom": 51, "magnetic_order": "none"}, "notes_on_the_results": {"notes": ["Holes, whose edge lies at the zone-boundary point k = (1, 0, −0.5): 0.29 mₑ along b, 1.15 along a and 960 normal to the ab plane, with a harmonic mean of 0.70. Their density-of-states mass, with all bands and valleys, is 1.86 mₑ. At the edge's own wavevector, the next band lies 0.61 eV lower. Among the states within 0.1 eV of the edge, that vertical distance falls to about 0.51 eV.", "The remaining notes are on the crystal's structure and ground state.", "At its size, the gap in r²SCAN is typically 20 to 40% too narrow, by our tests, and can be under half the real one."]}, "run_times": {"this_property": ["r²SCAN single point with band energies, 6 runs (10 atoms, 120 k-points): from 4 s (bands at 255 k-points) to 10 s (bands at 189 k-points) on 16 vCPUs, summing to 40 s.", "BoltzTraP2, band interpolation and Boltzmann transport (10 atoms, 2 bands, 613 irreducible k-points): 26 s on 4 vCPUs (AMD EPYC).", "Together these used 12 vCPU-minutes."]}}